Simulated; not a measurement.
{"formula": "Al2Ge2O7", "space_group": "C2/c", "property": "point defect", "of": {"defect": "Al on Ge's site"}, "method": {"name": "HSE06 supercell at one k-point, with the atoms held where r²SCAN left them after a search in PBEsol, and corrected for its size", "program": "VASP 6.6.1, with our DFT code for the band gap and the permittivities, and pydefect 0.10.1 for the correction", "known_error": "This sort of defect wasn't checked systematically, but donors' levels deeper than 0.1 eV were 0.3 eV from measured ones on average, and anion vacancies' 0.5 eV."}, "notes": ["Charges from +1 to −1 were calculated, in a supercell of 88 atoms whose images lie 9.8 Å apart. There, at one mean-value k-point, away from Γ, VASP relaxed nine defect structures with PBEsol, and then, with r²SCAN, the best at each charge that the defect held. A relaxation stops, often at its first step in the second functional, once it is predicted to gain under 4 meV more in the first or 8 meV in the second, and that gain is counted. One that runs out of steps may have up to 50 meV left. The size correction (after Kumagai and Oba) uses a static permittivity of 6.1 to 9.1 by axis.", "This Al has no valence electron left to give once the defect's charge is −1, so at +1 the further holes are on the host's atoms, some of which may have formed a new bond. Only the nearest neighbours are listed, so longer bonds may be left out.", "The remaining notes are on the crystal's structure and ground state.", "The gap in r²SCAN is typically 20 to 30% too narrow, by our tests."], "caution": "Some of these results are doubtful; see the notes after them.", "values": {"host_band_gap_eV": 5.62, "stable_charges": [1, 0, -1], "transition_levels": [{"charges": "+1/0", "above_valence_band_eV": 0.88, "below_conduction_band_eV": 4.74}, {"charges": "0/-1", "above_valence_band_eV": 1.45, "below_conduction_band_eV": 4.17}]}, "structure": {"cell": {"a": 7.159, "b": 7.742, "c": 9.716, "beta": 110.5}, "sites": [["Al", "8f", 0.1706, 0.0769, 0.4788], ["Ge", "8f", 0.2406, 0.2518, 0.7945], ["O", "4e", 0, 0.6657, 0.25], ["O", "8f", 0.1008, 0.0831, 0.1026], ["O", "8f", 0.2111, 0.2723, 0.3714], ["O", "8f", 0.2135, 0.4314, 0.1016]], "relaxed_in": "r²SCAN", "starting_structure": "a measured one from the Crystallography Open Database"}, "ground_state": {"method": "r²SCAN", "program": "our DFT code", "energy_above_hull_meV_per_atom": 28, "magnetic_order": "none"}, "notes_on_the_results": {"notes": ["VASP then ran HSE06 on three of the defect's structures and on the perfect cell, with the atoms held. Those are the states that were stable in r²SCAN or might become so, and the hybrid hasn't tested any other charge. The valence-band top is the perfect cell's highest level, moved by r²SCAN's step from its k-point to the true top, and the gap of 5.6 eV is HSE06's by our DFT code.", "As the Fermi level rises through the gap, the defect's charge goes from +1 to 0, then −1. (+1/0) lies 0.88 eV above the valence-band top and 4.74 eV below the conduction-band bottom. (0/−1) lies 1.45 eV above the valence-band top and 4.17 eV below the conduction-band bottom.", "Counting from the valence-band top, the study from r²SCAN's energies, in the same gap, has (+1/0) at 0.54 eV; (0/−1) at 1.62 eV.", "At a charge of −1, it has 4 O at 1.70 to 1.78 Å, where Ge had 4 O at 1.70 to 1.77 Å. At a charge of 0, with one unpaired electron and 72% of the atoms' spin on one O, it has 4 O at 1.73 to 1.77 Å, where Ge had 4 O at 1.70 to 1.77 Å. At a charge of +1, it has 5 O at 1.72 to 1.94 Å, where Ge had 4 O at 1.70 to 1.77 Å, and lies 0.7 Å off the site, and one O atom has moved 1.0 Å off its site.", "At a charge of 0, HSE06 leaves a force of 1.2 eV/Å, net of any in the perfect cell, on an atom, so that state might gain up to some tenths of an eV by relaxing.", "In the study in r²SCAN, the last hole at a charge of +1 is bound hardly more deeply, if at all, than one that traps itself in the perfect crystal, which gains 1.00 eV with its self-interaction avoided. So it may belong or pass to the host, and that charge may not be stable. HSE06 often makes so wide a gap too narrow, by a few tenths of an eV or, in the widest, by over 2 eV, so levels may lie further from one edge or both than is given, and one just inside the true gap may be missed."]}, "run_times": {"this_property": ["Our DFT code, r²SCAN single point (22 atoms, 45 k-points): 7 s on 4 vCPUs (AMD EPYC 9R45).", "Our DFT code, HSE06 single point with band energies (22 atoms, 30 k-points, bands at 1 k-point): 48 s on 16 vCPUs (AMD EPYC).", "Our DFT code, r²SCAN single point with band energies (22 atoms, 75 k-points, bands at 4 k-points): 14 s on 4 vCPUs (AMD EPYC).", "Our DFT code, r²SCAN DFPT Γ-point phonons, permittivity and Born charges with their ground state (22 atoms, 45 k-points, further k-points of its own for the field's response): 35 s on 16 vCPUs (AMD EPYC).", "pydefect, finite-size charge corrections, 10 runs: 2 to 3 s each on 4 vCPUs, summing to 21 s.", "Its runs, timed or not, include those on the perfect crystal, and the semilocal search for the defect's structures."]}}